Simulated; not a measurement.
{"what": "Modifying a surface, as before an etch: added Br, on bare Ru(0001)", "coverage": "12 Br atoms in the cell, which is 15.9 per nm², or 1 for each (1×1) cell of the unreconstructed face", "series": "The coverage changes, through 1, 3, 4, 6, 9 and 12 in the cell.", "method": "Plane-wave PAW DFT in our DFT code, with a smooth cutoff centred on 570 eV, a shifted 4×4 mesh, a dipole correction, and Gaussian smearing of 0.2 eV, extrapolated to zero. Slabs and gases were relaxed in r²SCAN+rVV10. RPBE and rev-vdW-DF2 are single points on the r²SCAN+rVV10 structures and lattice, and of those only rev-vdW-DF2 has dispersion. The cell keeps the untreated lattice, so a modified layer can be strained. Energies have no zero-point, thermal or spin–orbit terms, and none is a barrier. Each slab's energy had a search for lower electronic states, spin-polarised ones included. Each gas is the lowest of a few shapes, in each functional's own lowest spin, which needn't be the measured ground state.", "starting_surface": "Ru₆₀, over 75.6 Å². The slab was cut from the bulk crystal, with 5 atomic layers. The lowest 2 are held at the bulk's places.", "search": "Basin hopping with short anneals, on the learned potentials PET-MAD-XS and PET-MAD-S (1.6), which have no spin, tried 22,643 structures, with the added atoms on the surface, in its bonds and beneath it. From the lowest, 400 more were tried on another learned potential. In at least one round the lowest there didn't count, as part of its layer had come off or stood too high. The lowest structures at a lower coverage (repeated at other sites) and with other added elements were also tried here, first on a learned potential. The surface's own atoms could move, but none was added or lost. A structure didn't count if a molecule had come off, if two like added atoms had bonded, if one lay among the held atoms, or if it stood over 6 Å above the starting top. As that limit had refused lower structures here, a last search of 5,252 more, and then on the other potential, allowed 9 Å. DFT calculated 24 of them and relaxed 14, with PET-MAD-S choosing the optimiser's steps. DFT ranked them without spin, apart from the few that had a search for lower states, and then tried 18 of the others again with spin. The lowest in this cell needn't be the real surface's form, nor one that it can reach.", "known_errors": "This kind's check against measurements passed for structures, and missed for energies and levels. In r²SCAN+rVV10, 25 bond lengths of adatoms on metals, Si and Ge were off by a mean 1.3% (0.03 Å), and the commonest site was right in all 30 layers, though for I on Ni(100) the lowest structure was a rebuilt one, and not the measured overlayer. It overbound H, O, Cl and I on metals by a mean 12% of the bond to the free atom (0.41 eV in 14 cases, against a mark of 8%), and by 28% in the four with a halogen. On those 14, rev-vdW-DF2 erred by 12% and RPBE by 5%. They take the lowest calculated coverage, which can be below the measured one. In r²SCAN+rVV10, eight changes of a work function, ionisation energy or electron affinity were off by a mean 38% (0.51 eV, against a mark of 25%), and 11 of 12 measured signs were right. The largest error was 87% (2.6 eV), for O on diamond, where the search found a rebuilt layer that the real surface needn't have. Against nine measured enthalpies of reactions among main-group gases, the bare electronic energies were off by a mean 2% (0.16 eV) in r²SCAN+rVV10, 8% in RPBE, 5% in rev-vdW-DF2 and 2% in HSE06. Against four of tungsten's fluorides, which also lack spin–orbit coupling, r²SCAN+rVV10 overbound by a mean 7% (0.9 eV). Removal energies haven't been checked against measurements, and aren't etch rates. They can jump by several eV between coverages, with how well the hole heals. Of about 1,600 whose remaining atoms another calculation also reached, a fifth were over 10% lower with the rest in its lowest known form. RPBE's removal energies can be far below the others'. In one test each on Si, TiN and HfO₂, relaxing the slabs in RPBE at its own volume raised them by 1, 5 and 19% (up to 0.65 eV), which closed under a fifth of that difference. A second search, twice as hard and from another seed, ended over 0.05 eV a cell above or below the first in 3 of 78 plain overlayers, and in 33 of 76 rebuilt layers. Those 33 differed by a median 3% of the mean reaction energy (0.04 eV), and four by over 10%. On the same structures and one k-point, VASP differed from our DFT code by a mean 0.7% in both 173 reaction energies (0.01 eV) and 100 removal energies (0.03 eV). Lower structures can still have been missed. A rebuilt layer's shift of levels depends on the structure that its search ended in, which all the methods share. In 76 such layers a second search moved it by a mean 22% (0.24 eV) in r²SCAN+rVV10, and by up to 2 eV, with a change of sign. It moved 78 plain overlayers' shifts by a mean 4%, and seven of those by 0.05 to 0.5 eV. We relaxed two coverages of N on this face again in r²SCAN+rVV10, on a slab with two more free layers. That raised their mean energies from N₂ by 7 and 18% (0.10 and 0.03 eV), and moved their changes of the work function by under 10%.", "doubts": ["Some of these results are doubtful; see the notes after them."], "lowest_structure_in_r²SCAN+rVV10": "Back bonds broken in the cell: 17. Added atoms that lie beneath a neighbour: 6. Atoms other than H, N, O, S and halogens that lie over 1.2 Å from the starting places that they best match: 2 Ru (up to 7.3 Å; 2 lifted by over 1.5 Å, and at most 6.4). New bonds among the surface's own atoms: 1 Ru–Ru.", "reaction_energies_eV (negative is downhill)": [{"reaction": "1/2 Br₂(g) → Br(surface)", "mean_from_the_starting_surface": {"r²SCAN+rVV10": -1.32, "RPBE": -0.72, "rev-vdW-DF2": -1.12}, "methods_on_its_sign": "they agree", "mean_from_9_to_12_in_the_cell": {"r²SCAN+rVV10": -0.46, "RPBE": -0.21, "rev-vdW-DF2": -0.32}}, {"reaction": "Br(g) → Br(surface)", "mean_from_the_starting_surface": {"r²SCAN+rVV10": -2.49, "RPBE": -1.83, "rev-vdW-DF2": -2.36}, "methods_on_its_sign": "they agree"}, {"reaction": "HBr(g) → Br(surface) + 1/2 H₂(g)", "mean_from_the_starting_surface": {"r²SCAN+rVV10": -0.8, "RPBE": -0.24, "rev-vdW-DF2": -0.68}, "methods_on_its_sign": "they agree"}], "taking_off_an_atom": {"about": "The energy to take one atom of the surface into the gas, alone or with ligands from within 5 Å. PET-MAD-S ranked up to 12 unlike atoms that have enough within that reach, mostly with only their own and the nearest others, and DFT relaxed what the easiest of those left behind. That had no further search, so each value is an upper bound on its reaction's energy in this cell. A lone atom was taken from a modified site. Bonds and moves are net changes, since a like atom can drop into the hole. Only these products were tried.", "from_this_surface": [{"leaves_as": "RuBr₂(g)", "its_unpaired_electrons_in_r²SCAN+rVV10": 4, "energy_eV": {"r²SCAN+rVV10": 2.77, "RPBE": 2.04, "rev-vdW-DF2": 3.14}, "methods_on_the_sign": "they agree", "bonds_cut": {"Ru–Ru": 1, "Ru–Br": 3}, "its_ligands": "It had 2 of its 2 ligands already.", "atoms_tried": 2, "largest_move_of_the_rest_Å": 0.5}, {"leaves_as": "RuBr₃(g)", "its_unpaired_electrons_in_r²SCAN+rVV10": 3, "energy_eV": {"r²SCAN+rVV10": 2.49, "RPBE": 1.38, "rev-vdW-DF2": 2.63}, "methods_on_the_sign": "they agree", "bonds_cut": {"Ru–Ru": 1, "Ru–Br": 3}, "its_ligands": "It had 3 of its 3 ligands already.", "atoms_tried": 2, "largest_move_of_the_rest_Å": 0.5}, {"leaves_as": "RuBr₄(g)", "its_unpaired_electrons_in_r²SCAN+rVV10": 4, "energy_eV": {"r²SCAN+rVV10": 2.82, "RPBE": 1.2, "rev-vdW-DF2": 2.49}, "methods_on_the_sign": "they agree", "bonds_cut": {"Ru–Ru": 1, "Ru–Br": 3}, "its_ligands": "It had 4 of its 4 ligands already.", "atoms_tried": 2, "largest_move_of_the_rest_Å": 0.41}], "from_the_starting_surface": [{"leaves_as": "Ru(g)", "its_unpaired_electrons_in_r²SCAN+rVV10": 4, "energy_eV": {"r²SCAN+rVV10": 8.33, "RPBE": 7.4, "rev-vdW-DF2": 8.71}, "methods_on_the_sign": "they agree", "bonds_cut": {"Ru–Ru": 9}, "atoms_tried": 1, "largest_move_of_the_rest_Å": 0.05}]}, "the_modified_layer": {"about": "All in r²SCAN+rVV10, as means over each group. For the surface's own atoms, two numbers are the values before and after the modification. Bonds are judged by distance. A back bond joins two of the starting surface's atoms, other than H and terminal groups, and counts as broken once it's 25% longer or another atom has gone into it. ICOHP (more negative for a stronger covalent bond, and not a bond energy) and the bond order ICOBI come from our DFT code's own, still provisional projection, and compare only between bonds of the same elements. Bader's charges are left out where their basins are in doubt. Löwdin's depend on the projection, and show only trends.", "added_atoms": [{"atoms": "6 Br, bonded to 2 Ru, with at least one of those over 0.6 Å above it", "height_over_those_Å": 0.33, "Bader_charge_e": -0.31, "Löwdin_charge_e": -0.14, "Br–Ru": {"length_Å": 2.504, "range_Å": [2.44, 2.6], "ICOHP_eV": -2.43, "ICOBI": 0.45}}, {"atoms": "3 Br, bonded to 2 Ru", "height_over_those_Å": 1.78, "Bader_charge_e": -0.35, "Löwdin_charge_e": -0.19, "Br–Ru": {"length_Å": 2.552, "range_Å": [2.48, 2.63], "ICOHP_eV": -2.11, "ICOBI": 0.34}}, {"atoms": "2 Br, bonded to 1 Ru", "height_over_those_Å": 1.28, "Bader_charge_e": -0.3, "Löwdin_charge_e": -0.22, "Br–Ru": {"length_Å": 2.385, "range_Å": [2.36, 2.41], "ICOHP_eV": -3.53, "ICOBI": 0.82}}, {"atoms": "1 Br, bonded to 3 Ru", "height_over_those_Å": 2.09, "Bader_charge_e": -0.33, "Löwdin_charge_e": -0.14, "Br–Ru": {"length_Å": 2.598, "ICOHP_eV": -1.75, "ICOBI": 0.28}}], "lowest_and_highest_added_atom_over_the_starting_top_Å": [1.02, 8.74], "mean_distance_to_the_nearest_like_added_atom_Å": {"Br": 3.43}, "the_surface's_atoms": [{"atoms": "8 Ru, bonded to 1 Br of the added atoms", "rise_Å": -0.03, "Bader_charge_e": [-0.06, 0.15], "change_of_Löwdin_charge_e": 0.11, "back_bonds_an_atom": {"before": 9.0, "kept": 8.2, "broken": 0.8}, "kept_back_bonds": {"to": "Ru", "length_Å": [2.652, 2.644], "ICOHP_eV": [-1.58, -1.58], "ICOBI": [0.36, 0.363]}}, {"atoms": "2 Ru, bonded to 2 Br of the added atoms", "rise_Å": -0.01, "Bader_charge_e": [-0.06, 0.21], "change_of_Löwdin_charge_e": 0.15, "back_bonds_an_atom": {"before": 9.0, "kept": 7.0, "broken": 2.0}, "kept_back_bonds": {"to": "Ru", "length_Å": [2.645, 2.643], "ICOHP_eV": [-1.59, -1.61], "ICOBI": [0.364, 0.377]}}, {"atoms": "1 lifted Ru, bonded to 5 Br of the added atoms", "rise_Å": 6.43, "Bader_charge_e": [-0.06, 0.96], "change_of_Löwdin_charge_e": 0.67, "size_of_the_Hirshfeld_moment_μB": [0, 1.44], "back_bonds_an_atom": {"before": 9.0, "kept": 0.0, "broken": 9.0, "new": {"Ru": 1.0}}}, {"atoms": "1 lifted Ru, bonded to 6 Br of the added atoms", "rise_Å": 3.88, "Bader_charge_e": [-0.06, 0.77], "change_of_Löwdin_charge_e": 0.38, "size_of_the_Hirshfeld_moment_μB": [0, 0.07], "back_bonds_an_atom": {"before": 9.0, "kept": 0.0, "broken": 9.0, "new": {"Ru": 1.0}}}], "broken_back_bonds_in_the_cell": 17, "the_cell's_net_and_summed_absolute_moments_μB": {"after": [2.12, 2.1]}}, "levels_eV": {"work_function_before_and_after": {"r²SCAN+rVV10": [5.08, 6.24], "RPBE": [4.8, 5.88], "rev-vdW-DF2": [5.23, 6.06]}, "its_change": {"r²SCAN+rVV10": 1.16, "RPBE": 1.08, "rev-vdW-DF2": 0.83}}, "other_structures": {"others_that_r²SCAN+rVV10_relaxed_to_within_0.01_to_0.2_eV_a_cell": 0, "some_with_other_sites_or_bonds (which needn't be the next lowest)": [{"r²SCAN+rVV10_energy_above_this_one_eV_a_cell": 0.24, "added_atoms": "4 Br bonded to 1 Ru; 3 Br bonded to 2 Ru; 3 Br bonded to 2 Ru, with at least one of those over 0.6 Å above it; 2 Br bonded to 3 Ru. Broken bonds of the surface's own: 17. New ones: 1."}, {"r²SCAN+rVV10_energy_above_this_one_eV_a_cell": 0.43, "added_atoms": "4 Br bonded to 1 Ru; 3 Br bonded to 3 Ru, with at least one of those over 0.6 Å above it; 2 Br bonded to 2 Ru; 2 Br bonded to 3 Ru; 1 Br bonded to 2 Ru, with at least one of those over 0.6 Å above it. Broken bonds of the surface's own: 17."}, {"r²SCAN+rVV10_energy_above_this_one_eV_a_cell": 0.46, "added_atoms": "4 Br bonded to 1 Ru; 4 Br bonded to 3 Ru, with at least one of those over 0.6 Å above it; 2 Br bonded to 2 Ru; 2 Br bonded to 3 Ru. Broken bonds of the surface's own: 16."}]}, "structure": {"about": "Relaxed in r²SCAN+rVV10, in Cartesian Å, and without its 36 deepest atoms.", "cell": [[9.343, 0.0, 0.0], [-4.671, 8.091, 0.0], [0.0, 0.0, 28.0]], "added": ["Br -2.67 6.69 19.19", "Br 3.81 6.33 17.12", "Br -0.69 6.94 16.14", "Br 6.34 4.58 15.57", "Br 1.15 0.56 15.56", "Br 3.21 0.43 12.92", "Br -1.05 5.22 12.88", "Br 4.93 6.48 12.87", "Br 5.64 2.80 12.61", "Br -0.38 1.75 12.53", "Br 2.31 4.06 12.48", "Br 1.77 7.41 11.46"], "others": ["Ru -3.16 6.63 16.88", "Ru -2.43 6.72 14.33", "Ru 5.44 1.42 10.46", "Ru -1.59 8.09 10.45", "Ru -3.89 6.74 10.44", "Ru -1.60 5.39 10.44", "Ru -1.52 2.65 10.42", "Ru 3.11 5.41 10.41", "Ru 5.46 4.03 10.40", "Ru 0.81 1.36 10.38", "Ru 3.11 2.72 10.38", "Ru 0.80 4.05 10.38", "Ru -0.76 6.73 8.41", "Ru 3.90 1.32 8.40", "Ru -0.78 4.07 8.40", "Ru 8.56 1.33 8.39", "Ru 6.23 2.69 8.39", "Ru -3.12 8.08 8.39", "Ru 3.88 6.78 8.39", "Ru 6.22 5.40 8.38", "Ru 1.55 5.44 8.38", "Ru 1.57 2.70 8.37", "Ru 1.57 8.07 8.37", "Ru 3.90 4.04 8.37"]}, "notes_on_the_results": {"doubts": ["In r²SCAN+rVV10 the program warned of: density in vacuum.", "In RPBE the program warned of: density in vacuum.", "In rev-vdW-DF2 the program warned of: density in vacuum."]}, "run_times": ["r²SCAN+rVV10 relaxation of the starting surface in our DFT code, with other functionals' single points (60 atoms): 1,466 s on 16 vCPUs (AMD EPYC).", "r²SCAN+rVV10 relaxations of a gas in our DFT code, with other functionals' single points, 8 runs (1 to 5 atoms): 29 to 2,748 s each on 8 vCPUs (AMD EPYC, Intel Xeon).", "relaxations with the treatment undone, on the learned potential PET-MAD-S (1.6): 29 s on 32 vCPUs (AMD EPYC 9755).", "r²SCAN+rVV10 relaxations of the surfaces that products leave behind, in our DFT code, with other functionals' single points, 2 runs (59 to 68 atoms): 719 to 9,131 s each on 32 vCPUs (AMD EPYC, AMD EPYC 9755).", "basin hopping on the learned potentials PET-MAD-XS and PET-MAD-S (1.6), 3 runs (72 atoms): 1,229 to 2,055 s each on 16 vCPUs (AMD EPYC, Intel Xeon).", "random changes to structures, with no calculation, 4 runs: 6 to 8 s each on 4 vCPUs (AMD EPYC).", "relaxations with a learned potential, and not DFT, 6 runs (72 atoms): 2 to 29 s each on one shared H100.", "r²SCAN+rVV10 relaxations of a coverage's candidates in our DFT code, with other functionals' single points, 4 runs (72 atoms): 7,416 to 16,254 s each on 32 vCPUs (AMD EPYC, Intel Xeon, Intel Xeon 6975P-C).", "a look for atoms to remove, on the learned potential PET-MAD-S (1.6): 62 s on 32 vCPUs (AMD EPYC 9755)."]}